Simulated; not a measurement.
{"formula": "Fe2BP3O12", "space_group": "P6_3/m", "property": "relaxed structure and ground state", "method": {"name": "rVV10", "program": "VASP 6.6.1", "in_general": "The crystal is relaxed with density functional theory in VASP, a plane-wave PAW code, using rVV10, a nonlocal van der Waals functional, with spin. DFT starts from a learned potential's guess (PET-MAD or PET-OMat) where that lies near the starting structure, and from the starting structure too where the guess goes far. A few collinear magnetic orders are tried wherever a moment survives, and the relaxation keeps the starting symmetry unless such an order lowers it. All this is at 0 K, for perfectly ordered crystals, without zero-point energy, spin–orbit coupling or a Hubbard U. VASP gives the energies, forces and stresses, and our own optimiser moves the atoms and the cell, with the stress corrected for the finite cutoff.", "caveats": ["This functional's exchange is a GGA's, which makes a magnetic insulator's gap far too narrow, or closes it. In our test rev-vdW-DF2 gave NiCl₂ 1.0 eV, where HSE06 gave 4.2."]}, "notes": ["This functional's exchange is a GGA's, which makes a magnetic insulator's gap far too narrow, or closes it. In our test rev-vdW-DF2 gave NiCl₂ 1.0 eV, where HSE06 gave 4.2."], "structure": {"cell": {"a": 8.068, "c": 7.504}, "sites": [["Fe", "4f", "1/3", "2/3", 0.0459], ["B", "2a", 0, 0, 0.25], ["P", "6h", 0.359, 0.0453, 0.25], ["O", "6h", 0.0637, 0.1923, 0.25], ["O", "6h", 0.1216, 0.5238, 0.25], ["O", "12i", 0.1664, 0.7363, 0.5797]], "relaxed_in": "rVV10", "starting_structure": "a measured one from the Crystallography Open Database", "before_relaxation": {"space_group": "P6_3/m", "cell": {"a": 8.031, "c": 7.409}, "sites": [["Fe", "4f", "1/3", "2/3", 0.0481], ["B", "2a", 0, 0, 0.25], ["P", "6h", 0.3604, 0.045, 0.25], ["O", "6h", 0.0571, 0.1904, 0.25], ["O", "6h", 0.1263, 0.5214, 0.25], ["O", "12i", 0.1624, 0.7282, 0.5797]]}}, "values": {"volume_Å3_per_atom": 11.75, "density_g_per_cm3": 3.2, "formation_energy_eV_per_atom": -2.038, "band_gap_eV": 1.21, "least_direct_gap_eV": 1.23, "magnetic_order": "antiferromagnetic", "net_spin_moment_μB_per_formula_unit": 0.0, "largest_atomic_spin_moment_μB": 3.74}, "measured": ["Measured at an unlisted temperature: a = 8.031 Å and c = 7.409 Å (Zhang et al., Journal of Solid State Chemistry, 2010; COD 1563586). The relaxed volume is 2.2% larger. In the measured cell, the relaxed fractional coordinates put every atom within 0.06 Å of its measured place."], "notes_on_the_results": {"notes": ["Relaxed Fe₂BP₃O₁₂: space group P6_3/m, 36 atoms in the primitive cell, 11.75 Å³ per atom, 3.20 g/cm³", "Neighbours: Fe has 6 O (3 at 1.94 and 3 at 2.15 Å) [FeO₆ octahedron, uneven bonds, angles 75 to 98°]. B has 3 O at 1.37 Å. P has 4 O (2 at 1.54, 1 at 1.55 and 1 at 1.61 Å). O1 has 1 B at 1.37 Å and 1 P at 1.61 Å (B–O–P 133°). O2 has 1 P at 1.55 Å and 2 Fe at 2.15 Å. O3 has 1 P at 1.54 Å and 1 Fe at 1.94 Å (P–O–Fe 140°). The shortest Fe–Fe distance is 3.06 Å.", "Formation energy: −2.038 eV per atom, from ferromagnetic bcc Fe (space group Im-3m), α-rhombohedral B (space group R-3m), black P (space group Cmce; measured enthalpies usually start from red P or else from white P, which lies higher) and O₂ molecules.", "Magnetism: antiferromagnetic, with no net moment. Spins are opposed in all of the Fe–Fe pairs at 3.06 Å and in all at 4.44 Å. The spins form alternating (111) layers, 1.8 Å apart. The moments within atomic spheres, whose radii are about 0.4 of each atom's shortest bond and so grow with it, are Fe ±3.74, O3 ±0.10 μB.", "This is the lowest state found from ten collinear starts. On the structure relaxed from parallel spins, rougher runs with fewer k-points give the states these energies in meV per Fe, by the share of Fe–Fe pairs that are opposed: this order (all at 3.06 Å and none at 4.71 Å), −49; all at 3.06 Å and 1/3 at 4.71 Å, −43; all at 3.06 Å and 2/3 at 4.71 Å, −36; none at 3.06 Å and all at 4.71 Å, −29; parallel, 0. With each relaxed and with the full k-points, this state lies 50 meV per Fe below parallel spins. The list leaves out further states, from −28 up.", "Band gap (rVV10): 1.21 eV, indirect, from L to Γ. The least direct gap is 1.23 eV, at A."]}, "run_times": {"this_calculation": ["The learned potential PET-OMat, first guess at the structure, which DFT may not use (36 atoms): 12 s on 4 vCPUs (AMD EPYC).", "VASP, rVV10 single point, 15 runs: from 82 s (36 atoms, 3×3×3 k-mesh, light settings) to 27 min (72 atoms, 24 k-points, spin-polarised, light settings) on 32 vCPUs, summing to 2.6 h.", "The learned potential PET-OMat, finite-difference Hessian to precondition DFT's relaxation, 2 runs (36 atoms): 11 to 12 s each on 4 vCPUs (Intel Xeon).", "VASP, rVV10 relaxation, 2 runs (36 atoms, 3×3×3 k-mesh, spin-polarised): 7.1 min (3 steps) and 14 min (4 steps) on 32 vCPUs.", "VASP, rVV10 single point with band energies (36 atoms, 4×4×4 k-mesh, bands at 89 k-points, spin-polarised): 35 min on 32 vCPUs (Intel Xeon).", "Together these used 114 vCPU-hours."]}}